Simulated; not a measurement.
{"formula": "CsLaSe4", "space_group": "P4/nbm", "property": "spin–orbit splittings at the band edges", "method": {"name": "r²SCAN with spin–orbit coupling", "program": "dft", "known_error": "In our tests on 11 semiconductors with no atom heavier than tellurium, r²SCAN's split-off energies were typically 5% under the measured ones (in Carrier and Wei, arXiv:cond-mat/0403409), while its gaps are usually too narrow, and its spin splittings have had only one test against measurement (Sakano et al., arXiv:1205.3005)."}, "notes": ["The bands, and so the gap, were made self-consistent with spin–orbit coupling, with no atom moved.", "The crystal has an inversion, which with time reversal keeps every level twofold, so no band's spins are split.", "Coordinates of k are in the reciprocal axes of the conventional cell.", "The remaining notes are on the crystal's structure and ground state.", "The gap in r²SCAN+rVV10 is typically 20 to 30% too narrow, by our tests."], "structure": {"origin_choice": 2, "cell": {"a": 6.46, "c": 9.04}, "sites": [["Cs", "2a", 0.25, 0.25, 0], ["La", "2b", 0.25, 0.25, 0.5], ["Se", "8m", 0.119, 0.881, 0.2994]], "relaxed_in": "r²SCAN+rVV10", "starting_structure": "a guess, made by putting other elements into a structure that a learned potential had relaxed, and scaling its cell"}, "values": {"r²SCAN_gap_without_the_coupling_eV": 1.17, "r²SCAN_gap_with_the_coupling_eV": 1.15, "valence_top_at": "Γ", "conduction_bottom_at": "near k = (0.27, 0.27, 0)", "valence_spin_splitting_meV": 0, "valence_spin_splitting_coefficient_α_eV_Å": 0, "conduction_spin_splitting_meV": 0, "conduction_spin_splitting_coefficient_α_eV_Å": 0}, "ground_state": {"method": "r²SCAN+rVV10", "program": "dft", "energy_above_hull_meV_per_atom": 11, "magnetic_order": "none"}, "notes_on_the_results": {"notes": ["Without the coupling, neither edge is a threefold level that lies clear of the other bands, so no split-off energy is given."]}, "run_times": {"this_property": ["r²SCAN single point, 2 runs (12 atoms): 12 s (96 k-points) and 16 s (36 k-points) on 4 vCPUs.", "r²SCAN single point with band energies, 3 runs (12 atoms, 36 k-points): from 24 s (bands at 43 k-points) to 27 s (bands at 26 k-points) on 4 vCPUs (Intel Xeon), summing to 76 s.", "r²SCAN+SOC single point with band energies (12 atoms, 36 k-points, with a search for the band edges over many further k-points): 9 s on 16 vCPUs (AMD EPYC).", "Together these used 9.3 vCPU-minutes."]}}